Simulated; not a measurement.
{"formula": "Ag2Ni(BO3)2", "space_group": "C2/m", "property": "refractive index and optical absorption", "method": {"name": "r²SCAN+U by independent particles, moved to HSE06's gap, without excitons, local fields, phonons or spin–orbit coupling", "program": "dft", "known_error": "We have no test on magnets, and in our tests on 54 other crystals with direct gaps over 1.2 eV, it missed the refractive index measured below the gap by 3% on average."}, "notes": ["HSE06 can hold up moments and open a false gap in a compound that is really a metal, as many with one d electron or a mixed valence are.", "The onsets share the error of HSE06's gap. In our tests on 44 magnetic insulators of 3d metals, HSE06 missed the measured gap, mostly an edge of absorption, by 0.7 eV on average, and was usually too wide.", "The remaining notes are on the crystal's structure and ground state.", "In our tests on oxides of divalent Mn or Ni, the gap in r²SCAN with a U was mostly too narrow, by up to 1.8 eV.", "r²SCAN+U can choose the wrong magnetic order, or give one to a crystal that really has none."], "caution": "Some of these results are doubtful; see the notes after them.", "structure": {"cell": {"a": 8.589, "b": 5.08, "c": 6.161, "beta": 119.29}, "sites": [["Ag", "4i", 0.2089, 0, 0.6752], ["Ni", "2a", 0, 0, 0], ["B", "4i", 0.4414, 0, 0.2281], ["O", "4i", 0.2686, 0, 0.1645], ["O", "8j", 0.0348, 0.2693, 0.2668]], "relaxed_in": "r²SCAN+U (U = 2.4 eV on Ni)", "starting_structure": "a calculated one from the Open Quantum Materials Database"}, "values": {"refractive_index_at_long_wavelengths": 2.7, "electronic_permittivity": 7.65, "refractive_index_at_589_nm": 2.66, "refractive_index_at_589_nm_by_polarisation": {"at 5° from a": 2.78, "along b": 3.35, "nearly perpendicular to the ab plane": 1.86}, "birefringence_at_long_wavelengths": 1.497, "birefringence_at_589_nm": 1.488, "abbe_number": null, "onset_of_direct_absorption_at_1_per_μm_eV": 1.44, "onset_above_band_gap_eV": 0.35, "onset_of_direct_absorption_at_10_per_μm_eV": 1.7, "direct_absorption_at_589_nm_per_μm": 57, "efficiency_of_an_ideal_solar_cell_0.5_μm_thick_by_direct_absorption_percent": 22.9}, "ground_state": {"method": "r²SCAN+U", "program": "dft", "energy_above_hull_meV_per_atom": 143, "magnetic_order": "antiferromagnetic"}, "notes_on_the_results": {"notes": ["Every transition is moved up by 0.91 eV, which makes the least direct gap 1.32 eV, as in HSE06. The band gap in HSE06 is 1.09 eV, and without phonons nothing is absorbed between the two.", "The transition across r²SCAN+U's least direct gap is forbidden or nearly so: its Kane energy 2|p|²/m is under 0.01 eV. No transition at that point up to 3.0 eV higher has a mean Kane energy of 1 eV.", "Some polarisation reaches 1 per μm at 1.37 eV, and at 1.66 eV all of them do, a spread of 0.29 eV. The first polarisation lies along a and the last along b, 90° apart.", "Up to 8 eV, the mean ε₂, smoothed by 0.1 eV, has a peak of 18 at 1.9 eV.", "Light of 589 nm lies above the direct gap, so the index there is the real part of a complex one, which we haven't tested and which can change fast with the wavelength. The mean index doesn't rise from 656 nm to 486, where it is 4.00 and 1.69, so it has no Abbe number.", "The mean indices, the absorption, its onsets and the efficiency are from n and k averaged over the three principal polarisations, whose permittivities are the eigenvalues of the complex tensor. The electronic permittivity is the mean of those eigenvalues in the static limit, and so needn't be the mean index squared. At 589 nm the three polarisations have indices of 1.86, 2.78 and 3.35, and coefficients 4πk/λ of 9.6, 96 and 64 per μm. The onsets that are given for single polarisations are for linear ones, which needn't be these. Where the polarisations differ much, a real film or powder can be far from their mean, depending on its grains' size and orientation. Strong transitions at lower photon energies push at least one polarisation's ε₁ near or below zero there. Local fields and those transitions' lifetimes would move and weaken that resonance, so the values at this wavelength are only rough.", "Sunlight (AM1.5G) offers 44.4 mA/cm² above the band gap of 1.09 eV, of which a film 500 nm thick on a mirror, with no reflection at its front, absorbs 31.5 by direct transitions. With only the radiative loss of a perfect absorber with that gap, a film's efficiency would be 22.9%. That is as uncertain as the absorption near the edge.", "The shift exceeds the gap that it corrects, so the strength of the absorption near the edge is uncertain. Where that absorption is strong, the index is uncertain too, even at long wavelengths. In a magnet one shift for all transitions is crude, and those within an ion's own shell, which colour many such crystals, are missing."]}, "run_times": {"this_property": ["HSE06 single point with band energies, 2 runs (22 atoms, 36 k-points, spin-polarised): 40 s (bands at 1 k-point) and 46 s (bands at 4 k-points) on 16 vCPUs.", "r²SCAN+U single point with independent-particle optics (22 atoms, 180 k-points, 164 bands, k·p interpolation between the k-points, spin-polarised): 82 s on 16 vCPUs (AMD EPYC).", "r²SCAN+U single point with independent-particle optics (22 atoms, 180 k-points, 1 k-point for the optics, 35 empty bands, spin-polarised): 51 s on 16 vCPUs (AMD EPYC).", "Together these used 58 vCPU-minutes."]}}